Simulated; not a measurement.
{"formula": "SrLa2S2F4", "space_group": "I4/mmm", "property": "elastic stiffness", "method": {"name": "r²SCAN, from the stresses under strains of about 1% with the atoms relaxed, at 0 K", "program": "dft", "known_error": "In our tests of r²SCAN on semiconductors and insulators without moments, the bulk modulus was typically 6% from the measured one (167 crystals), and the shear modulus 4%, mostly too high (57)."}, "notes": ["The constants are the independent ones, in Voigt's notation, with x along a and y in the plane of a and b.", "The first three moduli are a polycrystal's, as Hill's means of Reuss's and Voigt's bounds, and they give the sound speeds and the Debye temperature. The hydrostatic bulk modulus is a single crystal's, in the limit of zero pressure. The minimum conductivity is Cahill's estimate of what vibrations alone would carry in the same solid fully disordered, at high temperature, and isn't the crystal's.", "An elastically stable crystal can still have unstable vibrations.", "The remaining notes are on the crystal's structure and ground state.", "The gap in r²SCAN is typically 20 to 30% too narrow, by our tests."], "structure": {"cell": {"a": 4.062, "c": 19.747}, "sites": [["Sr", "2a", 0, 0, 0], ["La", "4e", 0, 0, 0.345], ["S", "4e", 0, 0, 0.1966], ["F", "8g", 0, 0.5, 0.0726]], "relaxed_in": "r²SCAN", "starting_structure": "a calculated one, made by putting other elements into a structure from the Materials Project or the Crystallography Open Database and relaxing it with the learned potential PET-OMat"}, "values": {"bulk_modulus_GPa": 91.6, "shear_modulus_GPa": 47.2, "young_modulus_GPa": 121, "poisson_ratio": 0.28, "elastically_stable": true, "elastic_constants_GPa": {"C11": 158, "C12": 55.8, "C13": 64.8, "C33": 138, "C44": 48.7, "C66": 50.4}, "density_g_per_cm3": 5.15, "hydrostatic_bulk_modulus_GPa": 91.6, "bulk_modulus_bounds_GPa": [91.6, 91.6], "shear_modulus_bounds_GPa": [46.9, 47.4], "universal_anisotropy_index": 0.06, "bulk_over_shear_modulus": 1.94, "young_moduli_along_x_y_z_GPa": [122, 122, 98.7], "linear_compressibilities_along_x_y_z_per_TPa": [3.47, 3.47, 3.99], "longitudinal_sound_speed_km_per_s": 5.47, "transverse_sound_speed_km_per_s": 3.03, "mean_sound_speed_km_per_s": 3.37, "debye_temperature_K": 382, "minimum_lattice_thermal_conductivity_W_per_m_K": 0.93}, "ground_state": {"method": "r²SCAN", "program": "dft", "energy_above_hull_meV_per_atom": 1, "magnetic_order": "none"}, "run_times": {"this_property": ["r²SCAN relaxation in a fixed cell for the elastic constants, 2 runs (9 atoms, 100 k-points, 4 steps): 9 s each on 16 vCPUs (AMD EPYC).", "r²SCAN relaxation in a fixed cell for the elastic constants, 2 runs (9 atoms, 100 k-points, 4 steps): 19 to 20 s each on 4 vCPUs (AMD EPYC).", "Together these used 7.4 vCPU-minutes."]}}